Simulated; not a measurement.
{"formula": "LiAl3", "space_group": "Pm-3m", "property": "the elastic constants, and the bulk, shear and Young's moduli", "method": {"name": "small strains, starting from the crystal as relaxed in rVV10", "program": "VASP 6.6.1", "run_in": "rVV10", "as_run": ["VASP strained the relaxed crystal, in rVV10."], "in_general": "The cell is strained slightly along each independent direction, its atoms are relaxed, and the elastic constants are read from the stresses, in the ground state's own method and magnetic order. The moduli are Hill's means for a dense polycrystal at 0 K. They say how a perfect crystal gives at first, and nothing of when it yields or breaks. Our DFT code, VASP or ABINIT gives the forces and stresses, and our own scripts fit the constants to them. Outside our DFT code they also relax the atoms, and they correct VASP's stress for its cutoff."}, "notes": ["VASP strained the relaxed crystal, in rVV10."], "values": {"bulk_modulus_in_GPa": 64, "shear_modulus_in_GPa": 43, "Young's_modulus_in_GPa": 106}, "structure": {"cell": {"a": 4.017}, "sites": [["Li", "1a", 0, 0, 0], ["Al", "3c", 0, 0.5, 0.5]], "relaxed_in": "rVV10", "starting_structure": "a calculated one from the Materials Project"}, "notes_on_the_results": {"notes": ["Elastic constants in GPa (atoms relaxed under strains of about 2%): C₁₁ = 131, C₁₂ = 30.0, C₄₄ = 39.3.", "A polycrystal, by Hill's mean: bulk modulus 63.6 GPa, shear modulus 43.5 GPa, Young's modulus 106 GPa, Poisson's ratio 0.22."]}, "run_times": {"this_calculation": ["The learned potential PET-OMat, finite-difference Hessian to precondition DFT's relaxation, 2 runs (4 atoms): 1 s each on 4 vCPUs (AMD EPYC).", "VASP, rVV10 relaxation in a fixed cell for the elastic constants, 2 runs (4 atoms, 18×18×18 k-mesh, 1 step): 39 to 63 s each on 16 vCPUs (AMD EPYC).", "Together these used 27 vCPU-minutes."]}}